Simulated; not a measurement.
{"formula": "Cu2HgSnS4", "space_group": "Pmn2_1", "property": "lattice thermal conductivity", "of": {"temperature_K": 300}, "method": {"name": "the phonons' Boltzmann equation with three-phonon, four-phonon and isotope scattering but none by electrons, and wave-like tunnelling between branches, on forces from r²SCAN", "program": "The DFT code, phono3py 4.13 and FourPhonon 1.3, with our own scripts for the force constants", "known_error": "In our test of r²SCAN near 300 K on 44 crystals that are bonded in three dimensions, it lay typically 13% above single crystals' measured values and 50% above polycrystals', and one in ten was off by a factor of 2. None of those was a metal or a magnet, or held hydrogen."}, "notes": ["The crystal is taken as perfectly ordered, and any mixing of its elements on one kind of site, as in a solid solution, would usually lower the conductivity, and greatly if their masses differ widely.", "The conductivity is a mean over directions, for the perfect lattice as it is at 0 K, whether or not that survives to this temperature.", "The force constants were fitted to the forces in 86 randomly displaced supercells, without the long-range forces of Born charges, which need a gap.", "In r²SCAN the crystal has no gap, or one of under 0.1 eV. Heat that electrons carry, which is most of a good metal's, is left out, and so is their scattering of phonons. In our test, InAs, InSb and black phosphorus, whose calculated gaps are under 0.1 eV, came within 13% of their measured conductivities. Cu, TiC and θ-TaN came within 15% of the lattice's part in published calculations that have that scattering, but W was 4 times as high. Al was about 2 to 3.5 times as high as published even without it. TiN, HfN, TaC and NbC, which were checked for their high values, were 4 to 9 times as high as published lattice parts.", "The strongest bonds set the cubic forces' share, which says little of a loosely held atom.", "The carriers' medians are weighted by the heat that each mode carries, and that of the free path needn't be the product of the other two. These medians follow whichever modes still carry the heat, so more scattering can raise them.", "Branches are counted from the lowest at each wavevector.", "The phonons' mesh has 441 wavevectors, and a listed mode's share of the heat is that of all its equivalent wavevectors together. The modes nearest Γ also stand for the longer waves that the mesh misses, so their shares, and those of the lowest frequencies, depend on the mesh. The four-phonon rates are sampled at random, so the lifetime and share of a mode that is scattered mostly that way can be far off.", "Tunnelling between branches is in the conductivity, and is left out of the shares of the heat and of the medians.", "The heat capacity and the diffusivity too are the vibrations' alone.", "The supercells' electrons are smeared by 0.2 eV, which weakens any anomaly that comes from the Fermi surface.", "Wavevectors q are in the reciprocal axes of the conventional cell.", "The values leave out spin–orbit coupling.", "The remaining notes are on the crystal's structure and ground state.", "r²SCAN puts Cu's and Ag's filled d levels too high, so such a compound's gap is typically 0.6 to 1.1 eV too narrow, and can close."], "structure": {"cell": {"a": 7.854, "b": 6.737, "c": 6.45}, "sites": [["Cu", "4b", 0.2501, 0.1647, 0], ["Hg", "2a", 0, 0.3379, 0.5069], ["Sn", "2a", 0, 0.6733, 1.0004], ["S", "2a", 0, 0.3216, 0.904], ["S", "2a", 0, 0.701, 0.3787], ["S", "4b", 0.2576, 0.1479, 0.3563]], "relaxed_in": "r²SCAN", "starting_structure": "a guess, made by putting other elements into a known structure and scaling its cell"}, "values": {"conductivity_W_per_m_K": 1.9, "conductivity_by_axis_W_per_m_K": {"a": 2.2, "b": 1.7, "c": 1.9}, "isotopically_pure_conductivity_W_per_m_K": 2.0, "conductivity_in_100_nm_grains_W_per_m_K": 1.2, "conductivity_by_axis_within_one_100_nm_grain_W_per_m_K": {"a": 1.4, "b": 0.93, "c": 1.1}, "frequency_below_which_heat_is_carried_in_100_nm_grains_cm-1": {"50%": 35, "90%": 101}, "percent_of_heat_by_the_lowest_three_branches_in_100_nm_grains": 52, "lattice_thermal_diffusivity_mm2_per_s": 1.1, "isochoric_heat_capacity_MJ_per_m3_K": 1.8, "heat_carriers": {"median_free_path_nm": 68, "median_speed_km_per_s": 1.8, "median_lifetime_ps": 35, "percent_of_heat_capacity_that_carries_half_the_heat": 0.32}, "frequency_below_which_heat_is_carried_cm-1": {"50%": 25, "90%": 88}, "percent_of_heat_by_frequency_cm-1": {"0 to 20": 33, "20 to 40": 40, "40 to 60": 5, "60 to 80": 9, "80 to 100": 7, "100 to 120": 4, "over 120": 2}, "percent_of_heat_by_branch": {"1": 30, "2": 30, "3": 10, "4": 2, "5": 1, "6": 0, "7 to 48": 26}, "modes_that_carry_the_most_heat": [{"branch": 1, "at": "q = (0, 0, 1/9)", "equivalent_wavevectors": 2, "frequency_cm-1": 11, "speed_km_per_s": 1.8, "lifetime_ps": 330, "percent_of_heat": 5.1}, {"branch": 2, "at": "q = (0, 1/7, 0)", "equivalent_wavevectors": 2, "frequency_cm-1": 13, "speed_km_per_s": 1.8, "lifetime_ps": 220, "percent_of_heat": 4.8}, {"branch": 2, "at": "q = (1/7, 0, 0)", "equivalent_wavevectors": 2, "frequency_cm-1": 12, "speed_km_per_s": 1.9, "lifetime_ps": 180, "percent_of_heat": 3.6}, {"branch": 1, "at": "q = (1/7, 0, 1/9)", "equivalent_wavevectors": 4, "frequency_cm-1": 16, "speed_km_per_s": 1.8, "lifetime_ps": 120, "percent_of_heat": 3.5}, {"branch": 3, "at": "q = (0, 1/7, 0)", "equivalent_wavevectors": 2, "frequency_cm-1": 29, "speed_km_per_s": 3.6, "lifetime_ps": 40, "percent_of_heat": 3.4}, {"branch": 2, "at": "q = (1/7, 1/7, 0)", "equivalent_wavevectors": 4, "frequency_cm-1": 18, "speed_km_per_s": 1.8, "lifetime_ps": 100, "percent_of_heat": 3.3}, {"branch": 1, "at": "q = (1/7, 1/7, 0)", "equivalent_wavevectors": 4, "frequency_cm-1": 17, "speed_km_per_s": 1.8, "lifetime_ps": 99, "percent_of_heat": 3.1}, {"branch": 2, "at": "q = (0, 0, 1/9)", "equivalent_wavevectors": 2, "frequency_cm-1": 11, "speed_km_per_s": 1.8, "lifetime_ps": 180, "percent_of_heat": 3.0}], "heat_capacity_weighted_anharmonic_linewidth_percent_of_frequency": 2.6, "cubic_forces_at_classical_thermal_displacements_percent_of_harmonic": 25, "four_phonon_percent_of_heat_carrying_phonons_scattering": 24, "tunnelling_percent_of_conductivity": 6}, "ground_state": {"method": "r²SCAN", "program": "dft", "energy_above_hull_meV_per_atom": 10, "magnetic_order": "none"}, "notes_on_the_results": {"notes": ["The conductivity would be 41% higher without four-phonon scattering, and 1% lower in the relaxation-time approximation.", "Our own correction for the longest sound waves, which phono3py's mesh samples poorly, gives 18% of the conductivity.", "The grains' walls are taken to scatter every phonon. The conductivity in grains includes 0.12 W/(m K) of tunnelling, which was calculated again with the walls' scattering added to the modes' widths. The values by axis within one grain include tunnelling.", "Tunnelling isn't calculated again for the mean values without four-phonon scattering and with one isotope of each element, but is held at 0.12 W/(m K).", "By the fitted force constants, the lowest optical mode at Γ is 31 cm⁻¹, moving the atoms mostly along a, with 79% of its kinetic energy on Hg and 13% on Sn; and the lowest mode of the waves that double the cell, at q = (0, 1/2, 0), is 25 cm⁻¹, moving the atoms mostly along a, with 67% of its kinetic energy on Hg, 12% on S and 12% on Cu. Under 40 cm⁻¹ the fit can be off by tens of cm⁻¹, and can hide a weak instability. A mode can be low because its atoms are heavy, so these shares needn't show which atom is held most loosely.", "A separate calculation of its harmonic spectrum, by frozen waves, found no imaginary mode at its own wavevectors."]}, "run_times": {"this_property": ["Drawing of randomly displaced supercells: 2 s on 4 vCPUs (Intel Xeon).", "r²SCAN single point, 90 runs: from 22 s (48 atoms, 18 k-points) to 3.3 min (80 atoms, 36 k-points) on 16 vCPUs (Intel Xeon), summing to 1.7 h.", "phono3py and FourPhonon, phonon Boltzmann transport with three-phonon scattering and randomly sampled four-phonon processes, after a fit of force constants to given forces (16 atoms, 441 three-phonon q-points): 2.7 min on 16 vCPUs (Intel Xeon).", "Together these used 29 vCPU-hours."]}}